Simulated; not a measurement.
{"formula": "NiS3O9", "space_group": "Cc", "property": "band gap and magnetic moments under pressure", "method": {"name": "r²SCAN+U (U = 2.4 eV on Ni), from cells of slightly less and more volume with the shape and atoms relaxed, at 0 K", "program": "dft", "known_error": "In our tests of r²SCAN on nine mostly stiff crystals without moments, the gap's dE/d ln V was on average 1.0 eV from the measured one and its dE/dP 7 meV per GPa, though a soft crystal's error per GPa can be many times that, and those tests say nothing of a magnet's slopes."}, "notes": ["The remaining notes are on the crystal's structure and ground state.", "In our tests on oxides of divalent Mn or Ni, the gap in r²SCAN with a U was mostly too narrow, by up to 1.8 eV.", "r²SCAN+U can choose the wrong magnetic order, or give one to a crystal that really has none."], "caution": "The crystal's structure or ground state is in some doubt; see the notes after the results.", "values": {"gap_slope_with_pressure_meV_per_GPa": 90.7, "gap_slope_with_log_volume_eV": -2.73, "least_direct_gap_slope_with_log_volume_eV": -2.72, "log_moment_slope_with_log_volume": -0.06, "hydrostatic_bulk_modulus_GPa": 30.1}, "structure": {"cell": {"a": 13.49, "b": 7.14, "c": 9.301, "beta": 126.18}, "sites": [["Ni", "4a", 0, 0.2507, 0], ["S", "4a", 0.1162, 0.435, 0.81], ["S", "4a", 0.2242, -0.034, 0.8054], ["S", "4a", 0.3537, 0.4674, 0.6361], ["O", "4a", 0.0817, 0.2849, 0.6876], ["O", "4a", 0.061, 0.4341, 0.9056], ["O", "4a", 0.1088, 0.3771, 0.2413], ["O", "4a", 0.1651, 0.0857, 0.1205], ["O", "4a", 0.2625, 0.4004, 0.9569], ["O", "4a", 0.2843, 0.3096, 0.6241], ["O", "4a", 0.3558, 0.0635, 0.4207], ["O", "4a", 0.3892, 0.4, 0.277], ["O", "4a", 0.4547, 0.4273, 0.6246]], "relaxed_in": "r²SCAN+U (U = 2.4 eV on Ni)", "starting_structure": "a calculated one from the Alexandria database"}, "ground_state": {"method": "r²SCAN+U", "program": "dft", "energy_above_hull_meV_per_atom": 43, "band_gap_eV": 2.32, "magnetic_order": "antiferromagnetic"}, "notes_on_the_results": {"notes": ["With 2% less and more volume (steps of 0.02 in ln V), and the shape and atoms relaxed, in the same magnetic order, the pressure changes by +0.62 and −0.58 GPa, which is a bulk modulus of 30.1 GPa. Each 1% of volume changes a by 0.43%, b by 0.35% and c by 0.28%, and the angles too.", "The r²SCAN+U gap changes by +56 meV when squeezed and by −53 meV when stretched, so dE/d ln V is −2.73 eV and dE/dP is 90.7 meV per GPa.", "The least direct gap changes by +56 meV when squeezed and by −53 meV when stretched, so its dE/d ln V is −2.72 eV and its dE/dP is 90.5 meV per GPa.", "The integral of the spin density's size, which is 0.16 μB per atom, changes by +0.12% when squeezed and by −0.12% when stretched, so d ln m/d ln V is −0.06.", "The remaining notes are on the crystal's structure and ground state.", "The crystal's relaxation moved far from the starting structure."]}, "run_times": {"this_property": ["r²SCAN+U relaxation in a fixed cell, 9 runs (26 atoms, 120 k-points, spin-polarised): from 3.4 min (7 steps) to 6.4 min (9 steps) on 16 vCPUs (AMD EPYC), summing to 44 min.", "r²SCAN+U single point with band energies, 3 runs (26 atoms, 120 k-points, spin-polarised): from 73 s to 91 s (both of those: bands at 81 k-points) on 16 vCPUs (AMD EPYC), summing to 4.1 min.", "Together these used 13 vCPU-hours."]}}